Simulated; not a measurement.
{"conductor": "PtAl (B20)", "space_group": "P2_13 (198)", "shape": "a free-standing (110) film with both faces ending in Al that, as cut, lies 0.65 Å above the next layer, of Al and Pt", "atoms_in_the_bare_cut's_repeat": "Al8Pt8", "nominal_thickness_nm_at_r²SCAN's_lattice": 0.69, "series": ["The (110) films of PtAl (B20) with both faces ending in Al that, as cut, lies 0.65 Å above the next layer, of Al and Pt", "Conductors' bare films of about 0.7 nm in thickness"], "about": "The ballistic conductance counts the channels that are open along the current, with the atoms at rest. It's the most that this perfect periodic structure could pass, with ideal contacts, and isn't a resistivity: a real line conducts far less once it's longer than a mean free path, and roughness can scatter its surface's states most.", "method": "Plane-wave PAW DFT in VASP, in r²SCAN, PBEsol, RPBE and PBEsol+SOC, at 450 eV, with the datasets Al and Pt, about 15 Å of vacuum and no dipole correction. The structure is r²SCAN's, and in PBEsol and RPBE it's scaled evenly to that method's own bulk volume, without being relaxed again. PBEsol+SOC adds spin–orbit coupling to PBEsol's converged potential, without further self-consistency. The self-consistent run, which gives the work function, has a Gaussian smearing of 0.06 eV, and k-points that span 60 Å or more. In its fixed potential we took the bands and their slopes at 108 k-points in r²SCAN. Our own script then continued each level linearly across its cell of that mesh, found the chemical potential at 300 K, and averaged the number of open channels over the electrons' energies. The bulk's values are calculated likewise, along the same direction. The nominal thickness is that of a layer that holds the conductor's atoms at the bulk's mean volume for an atom. The excess energy is at 0 K, over as much of the bulk crystal as its atoms make. 1 fΩ m² is 10⁻¹⁵ Ω m², and one quantum is 77.5 µS.", "structure_found_by": "It's a flat cut through the crystal. It keeps r²SCAN's bulk lattice along its plane, in the shortest repeat. PBEsol relaxed all its atoms, both as cut and from a shaken start with no symmetry. The shaken one ended no lower, to within 6 meV, so r²SCAN then relaxed the other. Longer repeats and other packings weren't searched, so it needn't be the lowest form, and a real film might reconstruct or break up. r²SCAN's relaxation has 0.1 eV of smearing, and k-points that span 40 Å or more. With those it also tried a start with parallel moments and one with mixed signs. No moment of 0.1 μB stayed that lowers the cell by 3 meV, so the final runs start with no spin.", "tests": "Our sums gave free electrons' exact conductance within 1% in one, two and three dimensions, but they can miscount at a node or a small gap, usually upwards, unless the mesh there is very fine. Several metals' bulk conductances are within about 1% of those that a second code, our DFT code, gave by another method, and CoSi's and CuAl2's within 3%. A finer mesh moved most tested bulks' by at most about 1%. In seven films, of Cu, Ru, Mo, NiAl, MoP, CoSi and NbAs, a cutoff of 600 eV, 5 Å more vacuum, denser k-points or a finer mesh for the bands moved r²SCAN's conductance by at most 1.1%, its excess energy by 0.4% and its work function by 0.03 eV (0.7%). ", "lab_check": "The conductance hasn't been checked against measurements. The work functions missed our check, on 24 clean faces of ten elements, in films of 1.5 nm or more, against Derry, Kern and Worth's recommended values (as arXiv:1902.07811 quotes them). On average r²SCAN's were 0.28 eV (5.9%) off, PBEsol's 0.20 eV (4.2%) and RPBE's 0.41 eV (8.7%), mostly too low, where our mark was 5%. Their changes between faces were 38 to 43% off, against a mark of 35%, though about 89% had the right sign.", "results": {"r²SCAN": {"ballistic_conductance_along": {"[001]": {"in_quanta_of_2e2_over_h_per_nm_of_width": 5.1, "per_area_of_the_cross_section_per_fOhm_m2": 0.573, "the_bulk's_per_fOhm_m2": 0.202, "over_the_bulk's": 2.84, "quanta_with_the_chemical_potential_shifted_by_eV": {"-0.2": 4.55, "-0.1": 4.4, "+0.1": 4.63, "+0.2": 4.12}, "conductivity_over_the_bulk's_if_all_states_had_one_lifetime": 2.05}, "[1-10]": {"in_quanta_of_2e2_over_h_per_nm_of_width": 4.9, "per_area_of_the_cross_section_per_fOhm_m2": 0.551, "the_bulk's_per_fOhm_m2": 0.196, "over_the_bulk's": 2.81, "quanta_with_the_chemical_potential_shifted_by_eV": {"-0.2": 4.93, "-0.1": 4.42, "+0.1": 4.74, "+0.2": 4.54}, "conductivity_over_the_bulk's_if_all_states_had_one_lifetime": 1.99}}, "density_of_states_at_the_chemical_potential_per_eV_and_atom_of_the_conductor": 0.522, "the_bulk's_density_of_states": 0.136, "work_function_eV": 4.67, "excess_energy_eV_per_atom": 0.497, "excess_energy_per_nominal_surface_J_m2": 1.89}, "PBEsol": {"lengths_scaled_by": 0.9981, "ballistic_conductance_along": {"[001]": {"in_quanta_of_2e2_over_h_per_nm_of_width": 5.21, "per_area_of_the_cross_section_per_fOhm_m2": 0.587, "the_bulk's_per_fOhm_m2": 0.209, "over_the_bulk's": 2.81, "quanta_with_the_chemical_potential_shifted_by_eV": {"-0.2": 4.79, "-0.1": 4.41, "+0.1": 4.71, "+0.2": 4.09}, "conductivity_over_the_bulk's_if_all_states_had_one_lifetime": 2.03}, "[1-10]": {"in_quanta_of_2e2_over_h_per_nm_of_width": 4.98, "per_area_of_the_cross_section_per_fOhm_m2": 0.56, "the_bulk's_per_fOhm_m2": 0.203, "over_the_bulk's": 2.77, "quanta_with_the_chemical_potential_shifted_by_eV": {"-0.2": 5.02, "-0.1": 4.41, "+0.1": 4.82, "+0.2": 4.51}, "conductivity_over_the_bulk's_if_all_states_had_one_lifetime": 1.96}}, "density_of_states_at_the_chemical_potential_per_eV_and_atom_of_the_conductor": 0.553, "the_bulk's_density_of_states": 0.149, "work_function_eV": 4.66, "excess_energy_eV_per_atom": 0.518, "excess_energy_per_nominal_surface_J_m2": 1.98}, "RPBE": {"lengths_scaled_by": 1.0133, "ballistic_conductance_along": {"[001]": {"in_quanta_of_2e2_over_h_per_nm_of_width": 5.38, "per_area_of_the_cross_section_per_fOhm_m2": 0.597, "the_bulk's_per_fOhm_m2": 0.232, "over_the_bulk's": 2.57, "quanta_with_the_chemical_potential_shifted_by_eV": {"-0.2": 4.88, "-0.1": 4.51, "+0.1": 4.82, "+0.2": 4.18}, "conductivity_over_the_bulk's_if_all_states_had_one_lifetime": 1.95}, "[1-10]": {"in_quanta_of_2e2_over_h_per_nm_of_width": 5.17, "per_area_of_the_cross_section_per_fOhm_m2": 0.573, "the_bulk's_per_fOhm_m2": 0.226, "over_the_bulk's": 2.54, "quanta_with_the_chemical_potential_shifted_by_eV": {"-0.2": 5.07, "-0.1": 4.45, "+0.1": 4.84, "+0.2": 4.49}, "conductivity_over_the_bulk's_if_all_states_had_one_lifetime": 1.84}}, "density_of_states_at_the_chemical_potential_per_eV_and_atom_of_the_conductor": 0.579, "the_bulk's_density_of_states": 0.185, "work_function_eV": 4.5, "excess_energy_eV_per_atom": 0.418, "excess_energy_per_nominal_surface_J_m2": 1.55}, "PBEsol+SOC": {"lengths_scaled_by": 0.9981, "ballistic_conductance_along": {"[001]": {"in_quanta_of_2e2_over_h_per_nm_of_width": 4.53, "per_area_of_the_cross_section_per_fOhm_m2": 0.51, "the_bulk's_per_fOhm_m2": 0.198, "over_the_bulk's": 2.58, "quanta_with_the_chemical_potential_shifted_by_eV": {"-0.2": 4.27, "-0.1": 4.11, "+0.1": 4.16, "+0.2": 3.58}, "conductivity_over_the_bulk's_if_all_states_had_one_lifetime": 1.96}, "[1-10]": {"in_quanta_of_2e2_over_h_per_nm_of_width": 4.53, "per_area_of_the_cross_section_per_fOhm_m2": 0.51, "the_bulk's_per_fOhm_m2": 0.199, "over_the_bulk's": 2.55, "quanta_with_the_chemical_potential_shifted_by_eV": {"-0.2": 4.64, "-0.1": 4.29, "+0.1": 4.53, "+0.2": 4.22}, "conductivity_over_the_bulk's_if_all_states_had_one_lifetime": 1.93}}, "density_of_states_at_the_chemical_potential_per_eV_and_atom_of_the_conductor": 0.53, "the_bulk's_density_of_states": 0.167}}, "agreement_on_the_conductance_per_area": {"[001]": {"range_across_methods_as_percent_of_their_mean": 15, "it_is": "above the bulk's in every method"}, "[1-10]": {"range_across_methods_as_percent_of_their_mean": 12, "it_is": "above the bulk's in every method"}}, "inside_the_film": {"about": "In r²SCAN. The shares of the conductance along [001] weigh each state by its projections on the atoms' spheres, which favour d orbitals.", "layers": 12, "spacings_of_the_top_layers_in_the_bulk_and_here_A": [[0.649, 0.528], [0.656, 0.539], [0.413, 0.245]], "percent_of_the_conductance_by_layer_from_the_top": [["Al", 2.8], ["AlPt", 12.8], ["Pt", 12.1], ["Pt", 10.3], ["AlPt", 10.4], ["Al", 1.6], ["Al", 1.6], ["AlPt", 10.4], ["Pt", 10.3], ["Pt", 12.1], ["AlPt", 12.8], ["Al", 2.8]]}, "structure_in_r²SCAN": {"repeat_A": [[4.8774, 0.0, 0.0], [0.0, 6.8977, 0.0]], "currents'_directions": {"[001]": [1.0, 0.0, 0.0], "[1-10]": [0.0, 1.0, 0.0]}, "atoms_A": [["Al", 6.669, 4.96, 7.717], ["Pt", 4.227, 4.478, 8.3], ["Al", 5.522, 2.329, 8.19], ["Pt", 7.925, 1.895, 8.784], ["Pt", 5.653, -0.006, 9.03], ["Pt", 6.586, 4.192, 10.109], ["Al", 8.084, 6.373, 9.631], ["Al", 4.108, 3.488, 10.613], ["Al", 6.547, 1.685, 10.887], ["Pt", 4.148, 0.982, 11.391], ["Al", 5.645, 5.698, 11.869], ["Pt", 8.092, 5.18, 12.47], ["Pt", 5.486, 3.279, 12.716], ["Pt", 6.665, 0.695, 13.2], ["Al", 7.961, 2.844, 13.31], ["Al", 4.23, 0.214, 13.783]]}, "run_times": ["r²SCAN relaxation of a bulk crystal, in VASP, 2 runs (8 atoms): 48 to 188 s each on 16 vCPUs (AMD EPYC).", "r²SCAN bands of a bulk crystal, in VASP (8 atoms): 1,477 s on 32 vCPUs (AMD EPYC).", "PBEsol relaxation of a bulk crystal, in VASP, 2 runs (8 atoms): 23 to 57 s each on 16 vCPUs (AMD EPYC, Intel Xeon).", "PBEsol bands of a bulk crystal, in VASP (8 atoms): 867 s on 32 vCPUs (Intel Xeon).", "RPBE relaxation of a bulk crystal, in VASP, 2 runs (8 atoms): 16 to 48 s each on 16 vCPUs (Intel Xeon).", "RPBE bands of a bulk crystal, in VASP (8 atoms): 452 s on 32 vCPUs (AMD EPYC).", "PBEsol bands with spin–orbit coupling of a bulk crystal, in VASP (8 atoms): 1,218 s on 32 vCPUs (Intel Xeon).", "PBEsol relaxation of a film, in VASP, 2 runs (16 atoms): 968 to 1,032 s each on 16 vCPUs (AMD EPYC, Intel Xeon).", "r²SCAN relaxation of a film, in VASP (16 atoms): 854 s on 16 vCPUs (AMD EPYC).", "r²SCAN single point of a film, in VASP, 2 runs (16 atoms): 950 to 1,043 s each on 16 vCPUs (AMD EPYC).", "r²SCAN bands of a film, in VASP (16 atoms): 2,651 s on 16 vCPUs (AMD EPYC).", "r²SCAN single point of a bulk crystal, in VASP (8 atoms): 705 s on 16 vCPUs (AMD EPYC).", "PBEsol bands of a film, in VASP (16 atoms): 739 s on 16 vCPUs (Intel Xeon).", "PBEsol single point of a bulk crystal, in VASP (8 atoms): 178 s on 16 vCPUs (AMD EPYC).", "RPBE bands of a film, in VASP (16 atoms): 481 s on 32 vCPUs (Intel Xeon).", "RPBE single point of a bulk crystal, in VASP (8 atoms): 306 s on 16 vCPUs (AMD EPYC).", "PBEsol bands with spin–orbit coupling of a film, in VASP (16 atoms): 2,950 s on 16 vCPUs (AMD EPYC)."]}